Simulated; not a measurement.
{"material": "amorphous SiO₂/largely crystalline HfO₂ with an oxide layer of 50% La and 50% Na, at 10.9×10¹⁴ cations/cm²", "family": "thinner and thicker dipole layers between amorphous silica and largely crystalline hafnia", "design": {"dopant": "Na", "codopant": "La", "share": 50, "cations": 12}, "added_cations_1e14_per_cm2": {"La": 5.44, "Na": 5.44}, "method": "Learned potentials made this structure. NEP89 quenched the two films, and PET-MAD relaxed them, and then, with every mass set to 25 u, melted the middle of the stack at 5000 K, held it at 3200 K for 4.5 ps, cooled it to 1400 K in 9 ps and then to 100 K, and relaxed it. r²SCAN at 500 eV (PAW, Γ point, dipole correction) then relaxed it for up to 12 steps, towards 0.12 eV/Å. Atoms tagged 0 stayed where the potentials put them, and those tagged 2 moved as one body. The undoped stacks' and crystalline oxides' values were calculated beforehand in the DFT code, with the same PAW files. A threshold shift is the vacuum step of a blank, which is the same stack with a layer of HfO₂, less this stack's. The blank's layer has as many cations as this one. What HSE06 adds to the blank is taken from a blank with eight. No cell was tested for whether bonds still join the silica to the hafnia.", "check_against_measurements": "At this dose the method failed its check. With La, Al and Y, mean shifts from the blank were 0.37 V off, where predicting no shift gives 0.29, though the three came out in the measured order. From the stack with no layer, which wasn't the check's zero, they were 0.20 V off. The measured values were interpolated or scaled from other doses, and the other elements and quantities are unchecked at this one. Measured with La alone, in other stacks: −55 mV for each 10¹⁴/cm² (Suarez-Segovia et al., IEEE Electron Device Letters), and −0.35 V from a cap of unknown dose (Sato et al., VLSI Symposium 2008). No measured shift was compared for Na.", "limits": "There is no silicon channel, gate metal or fixed charge, and the layer was put at the interface by hand. The potentials have no explicit long-range electrostatics. PET-MAD's energies favour large dipoles more than r²SCAN's do, so it probably exaggerates differences between layers. The slab's free faces can set its gap. The melt's height is fixed by an assumed volume for each oxide, which the added thickness mostly repeats.", "note": "This is one small glass. Its step scatters from glass to glass by 0.6 to 1.2 V, depending on the layer, so only the mean of many is a prediction. A state's shares are as the DFT code divides it among the atoms, and another division would give other shares.", "zero_of_the_shifts": "The blank only adds HfO₂ to HfO₂, which should shift nothing, yet its vacuum step lies 0.41 ± 0.05 V from that of the stack with no layer, for an unknown cause. So the zero of these shifts is unsure by about that much, and those from the blank were mostly more negative than the measured ones.", "threshold_shift_of_all_cells_V": {"mean": -1.613, "standard_error": 0.081, "cells": 126, "mean_from_the_stack_with_no_layer": -1.198}, "r2SCAN": {"vacuum_step_hafnia_less_silica_eV": 0.238, "slab_gap_eV": 3.568, "highest_filled_state_shares": {"O": 0.96, "Si": 0.0, "Hf": 0.04, "Na": 0.0, "La": 0.0}, "lowest_empty_state_shares": {"O": 0.58, "Si": 0.11, "Hf": 0.01, "Na": 0.18, "La": 0.11}, "threshold_shift_V": -1.307, "largest_force_left_eV_per_angstrom": 0.052, "dopants": {"La": {"effective_coordination_number": 5.27, "oxygen_bond_angstrom": 2.414, "share_of_its_oxygens_on_Si": 0.31, "share_of_its_oxygens_on_Hf": 0.77}, "Na": {"effective_coordination_number": 4.8, "oxygen_bond_angstrom": 2.423, "share_of_its_oxygens_on_Si": 0.64, "share_of_its_oxygens_on_Hf": 0.39}}, "Si_O_Si_bridges": 44, "oxygens_on_one_Si": 9, "O_O_bonds": 0}, "HSE06_on_that_structure": {"vacuum_step_hafnia_less_silica_eV": 0.195, "slab_gap_eV": 4.512}, "structure_from_the_learned_potentials": {"cell_angstrom": [10.5, 10.5, 30.0], "elements": "O O Si O Si O Si O O O O Si O Si O O Si O O O O O O Si O O O O Si O O O Si Si Si O O Si O O Si O Si O O Si Si O O Si O Si Si O Si Si O O O O O O O O O O O Si O O Si Si O O Hf Hf O O O Hf Hf O O O O Hf Hf O Hf O Hf Hf O O O O O O O Hf Hf O O O O O O O O O Hf Hf O O O Hf Hf O O Hf O Hf O O O O Hf O Hf Hf O Hf Hf O O O O O Hf O Hf O O O Na Na La O La La O La La O Na O La O O O O O O Na O Na Na O", "tags": "000011001110110101010000001100001000010110110011101011110100011001001010111221221112122122212111212211112111122112121222212221112221122212121221111111111111111111111111", "positions_angstrom": [[2.664, 7.051, 7.496], [5.564, 3.476, 7.967], [6.219, 0.589, 6.997], [2.446, 10.055, 8.907], [5.598, 4.452, 12.859], [8.094, 0.127, 10.476], [6.163, 3.412, 6.466], [1.375, 8.033, 5.463], [2.03, 0.109, 20.777], [6.636, 7.194, 10.069], [9.551, 8.7, 11.674], [8.824, 4.387, 7.285], [8.127, 5.423, 10.448], [4.663, 2.067, 11.319], [7.292, 1.156, 8.109], [1.141, 4.51, 13.512], [5.41, 6.345, 5.973], [4.057, 7.122, 9.867], [6.736, 7.254, 5.664], [0.101, 10.494, 10.008], [0.376, 8.959, 7.714], [8.032, 5.595, 7.964], [9.531, 3.603, 8.525], [0.558, 3.048, 8.547], [3.46, 4.846, 8.545], [6.916, 9.828, 6.262], [5.082, 2.88, 12.678], [5.793, 1.187, 10.443], [0.179, 8.973, 6.116], [4.008, 6.889, 5.279], [3.392, 2.081, 8.567], [5.607, 4.732, 5.649], [10.424, 5.288, 12.825], [7.649, 8.38, 6.455], [3.836, 6.4, 8.423], [9.908, 4.815, 6.144], [5.872, 1.86, 6.0], [9.525, 10.308, 11.232], [5.21, 6.528, 7.572], [1.242, 8.258, 10.194], [8.199, 4.103, 11.287], [7.77, 8.082, 8.065], [5.284, 7.015, 10.997], [9.49, 7.218, 9.571], [9.162, 8.438, 5.817], [3.307, 0.58, 7.945], [7.979, 6.677, 9.179], [9.948, 0.712, 12.479], [9.656, 4.034, 12.069], [0.934, 4.253, 6.038], [5.337, 4.876, 14.36], [4.21, 3.451, 8.831], [7.296, 1.396, 9.795], [3.392, 1.149, 11.598], [0.968, 9.458, 9.107], [8.76, 6.353, 15.262], [0.987, 2.714, 5.417], [4.464, 3.396, 10.401], [1.383, 4.032, 7.568], [1.86, 5.415, 5.405], [4.829, 0.07, 7.693], [1.082, 2.97, 10.041], [7.894, 2.745, 10.43], [2.594, 0.757, 6.49], [7.766, 3.491, 6.485], [0.44, 6.356, 11.72], [0.278, 0.039, 5.61], [2.464, 6.873, 5.876], [5.274, 8.264, 11.974], [0.528, 1.597, 7.798], [10.407, 7.558, 10.814], [1.073, 1.298, 6.269], [7.065, 1.179, 18.92], [2.238, 3.45, 20.758], [5.949, 2.994, 19.19], [2.398, 8.609, 24.3], [0.928, 8.612, 22.907], [2.15, 1.65, 18.809], [8.898, 8.62, 22.7], [2.4, 1.607, 24.3], [8.848, 8.733, 20.49], [7.547, 4.051, 19.85], [7.23, 6.725, 18.187], [1.252, 10.36, 24.721], [4.573, 1.394, 18.936], [2.399, 5.105, 24.298], [10.316, 3.358, 23.184], [9.939, 10.36, 20.978], [7.652, 5.11, 24.284], [3.697, 6.858, 24.67], [5.062, 6.859, 23.194], [3.329, 1.642, 20.612], [3.696, 10.358, 24.675], [10.146, 2.102, 19.167], [8.738, 6.784, 20.626], [9.219, 9.199, 18.526], [8.899, 1.609, 22.702], [6.96, 8.966, 20.331], [0.931, 5.108, 22.901], [5.06, 10.359, 23.197], [3.649, 5.152, 20.474], [3.497, 3.285, 16.175], [3.981, 8.891, 19.012], [5.204, 4.943, 19.032], [3.644, 8.613, 22.714], [6.271, 3.139, 17.225], [2.473, 6.75, 20.586], [1.148, 8.68, 19.466], [8.376, 4.869, 15.664], [6.174, 8.61, 22.901], [5.063, 3.358, 23.194], [6.979, 0.893, 16.824], [5.371, 0.769, 15.726], [6.176, 1.607, 22.908], [4.835, 3.228, 20.988], [10.317, 6.86, 23.183], [2.868, 8.719, 20.625], [8.949, 6.862, 24.652], [6.506, 10.357, 24.719], [7.651, 8.611, 24.286], [8.902, 5.111, 22.699], [6.958, 6.028, 20.017], [1.252, 3.359, 24.721], [8.947, 10.362, 24.663], [3.648, 1.606, 22.714], [4.647, 10.433, 21.119], [0.607, 0.204, 19.184], [8.21, 9.981, 15.882], [7.654, 1.608, 24.29], [10.314, 10.362, 23.187], [3.696, 3.355, 24.67], [1.188, 3.493, 18.995], [8.038, 8.331, 17.139], [6.176, 5.11, 22.9], [6.507, 3.363, 24.715], [1.254, 6.857, 24.716], [5.226, 6.563, 21.032], [8.947, 3.361, 24.655], [1.792, 3.952, 15.432], [3.648, 5.105, 22.714], [5.623, 10.009, 19.367], [0.93, 1.61, 22.905], [6.508, 6.861, 24.714], [6.351, 9.451, 17.526], [3.375, 9.338, 11.159], [6.056, 9.242, 14.634], [3.265, 1.107, 16.733], [7.516, 7.403, 15.151], [1.302, 2.252, 12.147], [8.798, 3.877, 17.663], [9.483, 6.221, 13.768], [10.21, 0.74, 15.446], [1.18, 6.773, 18.095], [1.023, 0.016, 17.121], [8.509, 1.723, 20.596], [10.436, 5.063, 18.89], [4.639, 5.192, 16.66], [8.515, 2.043, 16.145], [0.633, 3.362, 16.876], [7.214, 4.213, 12.59], [2.391, 5.771, 16.053], [5.175, 5.588, 11.767], [9.68, 7.083, 16.422], [7.047, 3.29, 14.845], [2.679, 4.912, 18.621], [7.657, 7.371, 12.662], [6.308, 9.271, 9.441], [1.578, 1.971, 14.574]]}, "structure_after_r2SCAN": {"cell_angstrom": [10.5, 10.5, 30.0], "elements": "O O Si O Si O Si O O O O Si O Si O O Si O O O O O O Si O O O O Si O O O Si Si Si O O Si O O Si O Si O O Si Si O O Si O Si Si O Si Si O O O O O O O O O O O Si O O Si Si O O Hf Hf O O O Hf Hf O O O O Hf Hf O Hf O Hf Hf O O O O O O O Hf Hf O O O O O O O O O Hf Hf O O O Hf Hf O O Hf O Hf O O O O Hf O Hf Hf O Hf Hf O O O O O Hf O Hf O O O Na Na La O La La O La La O Na O La O O O O O O Na O Na Na O", "tags": "000011001110110101010000001100001000010110110011101011110100011001001010111221221112122122212111212211112111122112121222212221112221122212121221111111111111111111111111", "positions_angstrom": [[2.664, 7.051, 7.496], [5.564, 3.476, 7.967], [6.219, 0.589, 6.997], [2.446, 10.055, 8.907], [5.632, 4.372, 12.784], [8.089, 0.02, 10.418], [6.163, 3.412, 6.466], [1.375, 8.033, 5.463], [1.887, -0.588, 20.439], [6.672, 7.171, 10.084], [9.575, 8.527, 11.601], [8.824, 4.387, 7.285], [8.195, 5.416, 10.426], [4.694, 1.979, 11.28], [7.292, 1.156, 8.109], [1.254, 4.204, 13.271], [5.41, 6.345, 5.973], [4.086, 7.127, 9.854], [6.736, 7.254, 5.664], [0.122, 10.42, 10.043], [0.376, 8.959, 7.714], [8.032, 5.595, 7.964], [9.531, 3.603, 8.525], [0.558, 3.048, 8.547], [3.46, 4.846, 8.545], [6.916, 9.828, 6.262], [5.193, 2.759, 12.622], [5.804, 1.083, 10.405], [0.179, 8.973, 6.116], [4.008, 6.889, 5.279], [3.392, 2.081, 8.567], [5.607, 4.732, 5.649], [10.547, 5.046, 12.638], [7.649, 8.38, 6.455], [3.836, 6.4, 8.423], [9.908, 4.815, 6.144], [5.872, 1.86, 6.0], [9.483, 10.138, 11.198], [5.21, 6.528, 7.572], [1.296, 8.184, 10.152], [8.218, 4.048, 11.205], [7.77, 8.082, 8.065], [5.306, 6.958, 10.994], [9.558, 7.161, 9.46], [9.162, 8.438, 5.817], [3.307, 0.58, 7.945], [8.007, 6.67, 9.174], [9.838, 0.505, 12.478], [9.69, 3.856, 11.895], [0.934, 4.253, 6.038], [5.309, 4.744, 14.276], [4.21, 3.451, 8.831], [7.302, 1.322, 9.782], [3.429, 1.052, 11.536], [0.993, 9.411, 9.111], [8.7, 5.748, 14.999], [0.987, 2.714, 5.417], [4.501, 3.329, 10.387], [1.383, 4.032, 7.568], [1.86, 5.415, 5.405], [4.829, 0.07, 7.693], [1.135, 2.969, 10.004], [7.864, 2.696, 10.362], [2.594, 0.757, 6.49], [7.766, 3.491, 6.485], [0.524, 6.174, 11.562], [0.278, 0.039, 5.61], [2.464, 6.873, 5.876], [5.27, 8.174, 12.01], [0.528, 1.597, 7.798], [10.473, 7.418, 10.727], [1.073, 1.298, 6.269], [6.923, 0.5, 18.592], [2.059, 2.727, 20.477], [5.818, 2.312, 18.89], [2.212, 7.875, 23.969], [0.742, 7.878, 22.575], [2.015, 0.984, 18.482], [8.713, 7.886, 22.368], [2.214, 0.873, 23.968], [8.67, 8.05, 20.193], [7.398, 3.404, 19.504], [6.964, 6.019, 17.818], [1.067, 9.626, 24.389], [4.437, 0.704, 18.59], [2.213, 4.371, 23.966], [10.13, 2.624, 22.853], [9.804, 9.652, 20.643], [7.467, 4.377, 23.953], [3.511, 6.124, 24.338], [4.876, 6.126, 22.863], [3.174, 0.942, 20.28], [3.51, 9.624, 24.344], [9.982, 1.381, 18.76], [8.546, 6.099, 20.275], [9.118, 8.486, 18.236], [8.713, 0.876, 22.371], [6.792, 8.283, 19.966], [0.745, 4.374, 22.57], [4.874, 9.625, 22.865], [3.447, 4.443, 20.195], [3.444, 2.808, 15.867], [3.883, 8.131, 18.665], [5.032, 4.256, 18.796], [3.459, 7.879, 22.382], [6.141, 2.556, 16.949], [2.304, 6.067, 20.269], [1.082, 8.022, 19.095], [8.318, 4.225, 15.164], [5.988, 7.877, 22.569], [4.877, 2.624, 22.862], [6.874, 0.278, 16.517], [5.269, 0.177, 15.398], [5.991, 0.874, 22.576], [4.676, 2.498, 20.668], [10.132, 6.126, 22.851], [2.766, 8.038, 20.29], [8.764, 6.129, 24.321], [6.32, 9.623, 24.387], [7.466, 7.877, 23.954], [8.716, 4.378, 22.368], [6.762, 5.362, 19.694], [1.066, 2.626, 24.389], [8.762, 9.628, 24.331], [3.463, 0.872, 22.382], [4.472, 9.688, 20.761], [0.483, -0.494, 18.828], [8.182, 9.393, 15.669], [7.468, 0.874, 23.958], [10.128, 9.628, 22.856], [3.511, 2.621, 24.338], [0.997, 2.794, 18.723], [7.898, 7.696, 16.856], [5.991, 4.377, 22.568], [6.321, 2.629, 24.384], [1.069, 6.123, 24.384], [5.037, 5.881, 20.727], [8.761, 2.627, 24.324], [1.75, 3.522, 15.226], [3.462, 4.372, 22.382], [5.454, 9.328, 18.999], [0.744, 0.877, 22.573], [6.322, 6.127, 24.382], [6.199, 8.786, 17.153], [3.396, 9.26, 11.239], [5.82, 8.607, 14.391], [3.145, 0.588, 16.371], [7.503, 6.849, 14.877], [1.254, 1.978, 12.029], [8.639, 3.389, 17.311], [9.624, 5.931, 13.627], [10.088, 0.302, 15.173], [1.018, 6.085, 17.884], [0.93, -0.593, 16.747], [8.392, 1.019, 20.237], [10.258, 4.346, 18.72], [4.559, 4.74, 16.545], [8.321, 1.5, 15.827], [0.518, 2.862, 16.576], [7.236, 4.198, 12.487], [2.32, 5.32, 15.877], [5.17, 5.506, 11.693], [9.508, 6.286, 16.325], [6.712, 2.7, 14.633], [2.514, 4.19, 18.347], [7.802, 7.135, 12.565], [6.23, 9.231, 9.445], [1.538, 1.552, 14.312]]}, "run_times": ["melt and quench of 2 cells with the learned potential PET-MAD, 64 runs (168 atoms): 3,001 to 10,819 s each on 4 vCPUs (AMD EPYC, Intel Xeon).", "r²SCAN relaxation, 126 runs (168 atoms): 140 to 1,086 s each on 16 vCPUs (AMD EPYC, Intel Xeon).", "HSE06 single point, 4 runs (168 atoms): 629 to 934 s each on 16 vCPUs (AMD EPYC, Intel Xeon)."]}